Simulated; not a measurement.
{"formula": "K2LiNpS4", "space_group": "P2/m", "property": "Bader charges", "method": {"name": "r²SCAN, with Bader's analysis of the density", "program": "our DFT code", "known_error": "In our tests on over 100 crystals, our DFT code's and VASP's mean charges of an element differed by 0.01 e in the median, and by about 0.3 e at most, in perchlorates, where our DFT code's match a calculation with all the electrons."}, "notes": ["Sites are numbered by element in the order of the structure's list, and are given only where an element's atoms differ by 0.05 e or more.", "A Bader charge is not an oxidation state: in a salt it's usually smaller, and in an alloy it also counts how the atoms share the space.", "Our own script averages the atoms' charges, and gives any maximum of the density on a bond between two like atoms of a non-metal or metalloid to those atoms.", "The values leave out spin–orbit coupling.", "The remaining notes are on the crystal's structure and ground state.", "A partly filled 5f shell has several states in r²SCAN, and a calculation can end in one that is up to 0.1 eV per atom above the lowest, with another gap and another ranking of the magnetic orders.", "The ground state's moments on neptunium are the spins alone, without the orbital moments that spin–orbit coupling brings. The real moments on neptunium, and their order, may be quite different, or they may vanish.", "r²SCAN puts the filled 5f levels of neptunium too high and the empty ones too low, so the real gap may be much wider than r²SCAN's.", "With spin–orbit coupling a gap in r²SCAN is usually too narrow, so it needn't be nearer the real one than the gap without.", "r²SCAN can choose the wrong magnetic order, or give one to a crystal that really has none."], "values": {"mean_charges_e": {"K": 0.81, "Li": 0.91, "Np": 2.05, "S": -1.14}, "charges_of_unlike_sites_e": {"S1": -1.09, "S2": -1.2}, "mean_basin_volumes_Å3": {"K": 20.9, "Li": 4.1, "Np": 18.5, "S": 33.3}}, "structure": {"cell": {"a": 6.688, "b": 4.083, "c": 7.577, "beta": 107.24}, "sites": [["K", "1a", 0, 0, 0], ["K", "1e", 0.5, 0.5, 0], ["Li", "1f", 0, 0.5, 0.5], ["Np", "1g", 0.5, 0, 0.5], ["S", "2m", 0.2572, 0, 0.6963], ["S", "2n", 0.2721, 0.5, 0.302]], "relaxed_in": "r²SCAN", "starting_structure": "a calculated one from the Alexandria database"}, "ground_state": {"method": "r²SCAN", "program": "our DFT code", "energy_above_hull_meV_per_atom": 82, "magnetic_order": "antiferromagnetic"}, "run_times": {"this_property": ["Our DFT code, r²SCAN single point with Bader charges (16 atoms, 120 k-points, spin-polarised): 33 s on 16 vCPUs (Intel Xeon)."]}}